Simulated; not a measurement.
{"formula": "Na8SnP4", "space_group": "Fd-3m", "property": "lattice thermal conductivity", "of": {"temperature_K": 600}, "method": {"name": "the phonons' Boltzmann equation with three-phonon, four-phonon and isotope scattering, and wave-like tunnelling between branches, on forces from r²SCAN", "program": "The DFT code, phono3py 4.13 and FourPhonon 1.3, with our own scripts for the force constants", "known_error": "In our tests near 300 K, some in PBEsol, crystals that were too anharmonic for this method or had imaginary modes came out at 0.3 to 4 times the measured value."}, "notes": ["The crystal is taken as perfectly ordered, and any mixing of its elements on one kind of site, as in a solid solution, would usually lower the conductivity, and greatly if their masses differ widely.", "An element's sites are numbered in the order in which the structure lists them.", "Wavevectors q are in the reciprocal axes of the conventional cell.", "The values leave out spin–orbit coupling."], "caution": "Some of these results are doubtful; see the notes after them.", "values": {"conductivity_W_per_m_K": null}, "structure": {"origin_choice": 2, "cell": {"a": 13.6}, "sites": [["Na", "16c", 0, 0, 0], ["Na", "48f", 0.4005, 0.125, 0.125], ["Sn", "8a", 0.125, 0.125, 0.125], ["P", "32e", 0.2334, 0.2334, 0.2334]], "relaxed_in": "r²SCAN", "starting_structure": "a guess, made by putting other elements into another crystal's structure, and relaxing or resizing it with learned potentials"}, "ground_state": {"method": "r²SCAN", "program": "dft", "energy_above_hull_meV_per_atom": 0, "magnetic_order": "none"}, "notes_on_the_results": {"notes": ["The conductivity isn't settled, since in displacements as large as thermal motion's at 600 K the cubic forces are 33.4% of the harmonic ones, and we trust force constants of the lattice at rest only up to 30%. The fitted force constants give no imaginary phonon.", "Its phonons' widths are on average 10.7% of their frequencies, where we trust this perturbation theory only up to 8%. The solution itself came to 0.77 W/(m K), as a mean over directions. That and the figures below may be far off, and count as no values. In our tests, crystals that were too anharmonic mostly came out at 0.4 to 0.9 times their measured conductivities, but CuI at 4 times. The force constants were fitted to the forces in 30 randomly displaced supercells, with Born charges found by perturbation theory with r²SCAN.", "The heat capacity is 1.69 MJ/(m³ K). In displacements as large as classical thermal motion's, the cubic forces are 33% of the harmonic ones. The strongest bonds set that figure, which says little of a loosely held atom. Over all the modes, most of which carry little heat, the phonons' widths are on average 10.7% of their frequencies. Four-phonon collisions make 17% of the scattering of those that carry the heat.", "Half of the heat is carried by phonons below 30 cm⁻¹, and nine tenths below 125, in a spectrum that reaches 314 and whose widest gap runs from 253 to 280. Half is carried by free paths of over 12 nm, in modes that hold 0.39% of the heat capacity. Half is carried by phonons that are faster than 2.3 km/s, and half by those that live longer than 4.6 ps. These medians follow whichever modes still carry the heat, so more scattering can raise them.", "By frequency, in steps of 20 cm⁻¹ from zero, the shares of the heat are 16, 43, 21, 4, 2, 3, 3, 2 and 1%, with 4% above 180. By branch, counted from the lowest at each wavevector, the first 6 carry 26, 26, 31, 1, 0 and 0%, and the other 72 together 15%.", "These are the 8 modes with the largest shares of the heat on this mesh of 343 wavevectors, each with its number of equivalent wavevectors, its frequency, speed and lifetime, and their joint share: branch 3 at q = (1/7, 1/7, 1/7), ×8, 29 cm⁻¹, 4.6 km/s, 7.8 ps, 10.9%; branch 3 at q = (2/7, 0, 0), ×6, 30 cm⁻¹, 4.1 km/s, 10 ps, 8.0%; branch 2 at q = (1/7, 1/7, 1/7), ×8, 14 cm⁻¹, 2.3 km/s, 16 ps, 5.7%; branch 1 at q = (1/7, 1/7, 1/7), ×8, 14 cm⁻¹, 2.3 km/s, 16 ps, 5.7%; branch 1 at q = (3/7, 1/7, 1/7), ×24, 29 cm⁻¹, 2.6 km/s, 5.4 ps, 5.0%; branch 3 at q = (3/7, 1/7, 1/7), ×24, 50 cm⁻¹, 3.7 km/s, 2.1 ps, 4.1%; branch 3 at q = (2/7, 2/7, 0), ×12, 44 cm⁻¹, 3.8 km/s, 3.7 ps, 4.1%; branch 2 at q = (3/7, 1/7, 1/7), ×24, 30 cm⁻¹, 2.3 km/s, 4.9 ps, 3.7%. The modes nearest Γ also stand for the longer waves that the mesh misses, so their shares, and those of the lowest frequencies, depend on the mesh. The four-phonon rates are sampled at random, so the lifetime and share of a mode that is scattered mostly that way can be far off.", "It would be 12% higher without four-phonon scattering, the same with one isotope of each element, and the same by relaxation times. Tunnelling between modes gives 45% of it, or 0.35 W/(m K), which is left out of the shares of the heat above. Our own correction for the longest sound waves, which phono3py's mesh samples poorly, gives 10% of the conductivity. In grains of 100 nm, whose walls scatter every phonon, it is 0.70 W/(m K), or 91% as much. That includes 0.35 W/(m K) of tunnelling, which was calculated again with the walls' scattering added to the modes' widths. Of the heat in those grains, tunnelling aside, half is carried below 36 cm⁻¹ and nine tenths below 137, and the lowest three branches carry 80%. Tunnelling isn't calculated again for the mean values without four-phonon scattering and with one isotope of each element, but is held at 0.35 W/(m K).", "By the fitted force constants, the lowest optical mode at Γ is 70 cm⁻¹, with 69% of its kinetic energy on Na (42% on Na1 and 27% on Na2) and 27% on Sn; and the lowest mode of the waves that double the cell, at L, is 39 cm⁻¹, moving the atoms mostly across the wavevector, with 39% of its kinetic energy on Sn, 33% on Na (21% on Na2 and 12% on Na1) and 28% on P. Under 40 cm⁻¹ the fit can be off by tens of cm⁻¹, and can hide a weak instability. A mode can be low because its atoms are heavy, so these shares needn't show which atom is held most loosely.", "At 600 K its phonons are strongly damped. Heat then also shifts their frequencies, which is left out, and can change the value by a third or more.", "A separate calculation of its harmonic spectrum, by frozen waves, found no imaginary mode at its own wavevectors.", "The remaining notes are on the crystal's structure and ground state.", "At its size, the gap in r²SCAN is typically 20 to 40% too narrow, by our tests, and can be under half the real one."]}, "run_times": {"this_property": ["Drawing of randomly displaced supercells: 1 s on 4 vCPUs (Intel Xeon).", "r²SCAN single point, 34 runs: from 11 s (78 atoms, 4 k-points) to 65 s (130 atoms, 2×2×2 k-mesh) on 16 vCPUs, summing to 11 min.", "r²SCAN DFPT permittivity and Born charges with their ground state (26 atoms, 4×4×4 k-mesh, further k-points of its own for the field's response): 45 s on 16 vCPUs (AMD EPYC).", "phono3py and FourPhonon, phonon Boltzmann transport with three-phonon scattering and randomly sampled four-phonon processes, after a fit of force constants to given forces (26 atoms, 343 three-phonon q-points): 2.5 min on 16 vCPUs (AMD EPYC).", "Together these used 3.9 vCPU-hours."]}}